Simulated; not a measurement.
{"formula": "Na3PaNp2S6", "space_group": "C2/m", "property": "relaxed structure and formation energy", "method": {"name": "r²SCAN", "program": "dft", "known_error": "On compounds of Pa to Cm in our tests, with or without rVV10, it missed over 50 measured formation enthalpies by 0.07 to 0.08 eV per atom and 147 volumes by 2.2% on average."}, "notes": ["A learned potential took the relaxation's first steps, and DFT finished it. No distortion of lower symmetry was looked for, except any that an order of spins or orbitals brings, so the crystal may be unstable against one.", "The values with spin–orbit coupling rest on a further run, with no atom moved and the spins started along c. All the others leave it out. With Pa to Cm we haven't tested the coupling's effect on the formation energy against measurement, and it can differ much between functionals and between programs.", "The hull is built from a list of measured and predicted phases of these elements, in the same method. Most of those were relaxed by a learned potential and then loosely by DFT, which in a few left the potential's cell as it was.", "In our tests the cohesive energies of Th to Cm missed by up to 1 eV per atom.", "The states at the Fermi level are averaged over about 0.1 eV.", "A label such as Na1 counts that element's sites, in the structure's order.", "The formation energy is relative to bcc Na, tetragonal Pa, α-Np and orthorhombic S₈.", "Our list of phases has no other structure of this formula, so none was compared.", "Few compounds of Pa have been made, so a missing competing phase is likelier than usual.", "A partly filled 5f shell has several states in r²SCAN, and a calculation can end in one that is up to 0.1 eV per atom above the lowest, with another gap and another ranking of the magnetic orders.", "The moments on protactinium and neptunium are the spins alone, without the orbital moment, which opposes the spin and is usually as large or larger. The real moments on protactinium and neptunium, and their order, may be quite different, or they may vanish.", "Protactinium and neptunium have no stable isotopes, so this crystal is radioactive.", "r²SCAN puts the filled 5f levels of protactinium and neptunium too high and the empty ones too low, which can close a gap, and then makes its magnetic order unreliable.", "r²SCAN can give a metal moments that are too large, or that the real one lacks, and can choose the wrong order."], "values": {"formation_energy_eV_per_atom": -1.847, "energy_above_hull_meV_per_atom": 22, "cohesive_energy_eV_per_atom": 4.85, "band_gap_eV": 0.0, "states_at_fermi_level_per_eV_per_atom": 0.41, "unenhanced_sommerfeld_coefficient_mJ_per_K2_per_mol_of_atoms": 0.97, "density_g_per_cm3": 5.64, "volume_Å3_per_atom": 23.71, "magnetic_order": "ferromagnetic", "kind_of_order_is_decided_in_this_method": true, "net_moment_μB_per_formula_unit": 10.0, "formation_energy_with_spin_orbit_eV_per_atom": -1.813, "band_gap_with_spin_orbit_eV": 0.0, "states_at_fermi_level_with_spin_orbit_per_eV_per_atom": 0.47, "dimensions_of_bonding": 3, "is_polar": false, "nearest_neighbours_Å": {"Pa–S": 2.77, "Np–S": 2.83, "Na–S": 2.9}, "neighbours": {"Na1": "6 S (4 at 2.90 and 2 at 2.97 Å) [NaS₆ octahedron, angles 86 to 94°]", "Na2": "6 S (2 at 2.91, 2 at 2.93 and 2 at 2.96 Å) [NaS₆ octahedron, angles 86 to 93°]", "Pa": "6 S (2 at 2.77 and 4 at 2.79 Å) [PaS₆ octahedron]", "Np": "6 S (2 at 2.83, 2 at 2.84 and 2 at 2.85 Å) [NpS₆ octahedron, angles 86 to 93°]", "S1": "1 Pa at 2.77 Å, 2 Np at 2.85 Å and 3 Na (2 at 2.93 and 1 at 2.97 Å)", "S2": "1 Pa at 2.79 Å, 2 Np at 2.83 and 2.84 Å and 3 Na (1 at 2.90, 1 at 2.91 and 1 at 2.96 Å)"}, "lowest_mixture_of_other_formulas": [{"formula": "NaNpS2", "space_group": "R-3m", "share_of_atoms": 0.59, "formation_energy_eV_per_atom": -1.927, "structure_is_from": "OQMD"}, {"formula": "Na2PaS3", "space_group": "C2/m", "share_of_atoms": 0.308, "formation_energy_eV_per_atom": -1.759, "structure_is_by_analogy": true}, {"formula": "Pa5Np3S8", "space_group": "R-3m", "share_of_atoms": 0.103, "formation_energy_eV_per_atom": -1.858, "structure_is_from": "Alexandria"}], "energy_above_that_mixture_meV_per_atom": 22}, "structure": {"cell": {"a": 7.017, "b": 12.136, "c": 7.071, "beta": 109.12}, "sites": [["Na", "2a", 0, 0, 0], ["Na", "4g", 0, 0.3328, 0], ["Pa", "2d", 0, 0.5, 0.5], ["Np", "4h", 0, 0.1682, 0.5], ["S", "4i", 0.2512, 0, 0.7336], ["S", "8j", 0.2436, 0.3369, 0.7363]], "relaxed_in": "r²SCAN", "before_relaxation": {"source": "a calculated one from the Alexandria database", "space_group": "C2/m", "cell": {"a": 6.906, "b": 11.961, "c": 7.106, "beta": 108.89}, "sites": [["Na", "2a", 0, 0, 0], ["Na", "4g", 0, 0.3324, 0], ["Pa", "2d", 0, 0.5, 0.5], ["Np", "4h", 0, 0.1667, 0.5], ["S", "4i", 0.2479, 0, 0.73], ["S", "8j", 0.2412, 0.3356, 0.7305]]}}, "notes_on_the_results": {"notes": ["Through its 6 S, each Na shares edges with 6 Na, 2 Pa and 4 Np, and corners with 2 Pa and 4 Np. Through its 6 S, Pa shares edges with 6 Na and 6 Np, and corners with 6 Na. Through its 6 S, Np shares edges with 6 Na, 3 Pa and 3 Np, and corners with 6 Na."]}, "run_times": {"relaxation_and_ground_state": ["The learned potential PET-OMat, first guess at the structure, which DFT may not use (12 atoms): 7 s on 4 vCPUs (AMD EPYC).", "r²SCAN single point (12 atoms, 32 k-points, spin-polarised): 88 s on 4 vCPUs (Intel Xeon).", "r²SCAN single point, 23 runs (spin-polarised): from 42 s to 22 min (both of those: 24 atoms, 90 k-points, light settings) on 16 vCPUs, summing to 1.7 h.", "r²SCAN single point, 2 runs (spin-polarised): 25 min (24 atoms, 168 k-points) and 73 min (48 atoms, 96 k-points) on 32 vCPUs (Intel Xeon).", "r²SCAN relaxation (12 atoms, 160 k-points, spin-polarised, 6 steps): 6.5 min on 16 vCPUs (Intel Xeon).", "r²SCAN relaxation, 2 runs (spin-polarised): 66 min (48 atoms, 36 k-points, 5 steps) and 2.4 h (24 atoms, 80 k-points, 6 steps) on 32 vCPUs (Intel Xeon).", "r²SCAN relaxation, with its SCF unconverged, 2 runs (spin-polarised): 8.2 min (48 atoms, 36 k-points) and 10 min (24 atoms, 80 k-points) on 16 vCPUs (Intel Xeon).", "r²SCAN single point, with its SCF unconverged, 2 runs (spin-polarised): 13 min (24 atoms, 168 k-points) and 42 min (48 atoms, 96 k-points) on 16 vCPUs (Intel Xeon).", "r²SCAN single point with band energies, 3 runs (12 atoms, 288 k-points, spin-polarised): from 1.8 min (bands at 30 k-points) to 4.2 min (bands at 230 k-points) on 16 vCPUs (Intel Xeon), summing to 8.5 min.", "r²SCAN single point with density of states (12 atoms, 4×4×4 k-mesh, 8×8×8 k-mesh for the density of states, spin-polarised): 45 s on 16 vCPUs (Intel Xeon).", "r²SCAN+SOC single point with density of states (12 atoms, 4×4×4 k-mesh, 8×8×8 k-mesh for the density of states): 6.0 min on 16 vCPUs (Intel Xeon).", "Together these used 219 vCPU-hours."]}}